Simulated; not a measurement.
{"formula": "Pr2Zr2O7", "space_group": "Fd-3m", "property": "Bader charges", "method": {"name": "r²SCAN, with Bader's analysis of the density", "program": "our DFT code", "known_error": "In our tests on ten compounds of lanthanides with 4f in the core, our DFT code's charge on the lanthanide was 0.03 to 0.08 e higher than VASP's, and no other element's differed by more."}, "notes": ["A Bader charge is not an oxidation state: in a salt it's usually smaller, and in an alloy it also counts how the atoms share the space.", "Our own script averages the atoms' charges, and gives any maximum of the density on a bond between two like atoms of a non-metal or metalloid to those atoms.", "The remaining notes are on the crystal's structure and ground state.", "Pr is calculated as trivalent, with its 4f electrons held in the core, so their moment and levels are left out. Its PAW file is pslibrary's, regenerated with an added f projector that was set by agreement with VASP.", "Pr's filled 4f level can really lie above the anions' bands, and narrow the gap greatly.", "The gap in r²SCAN is usually too narrow, unless a real 4f level lies inside it."], "values": {"mean_charges_e": {"Pr": 2.25, "Zr": 2.69, "O": -1.41}, "mean_basin_volumes_Å3": {"Pr": 17.1, "Zr": 10.1, "O": 14.5}}, "structure": {"origin_choice": 2, "cell": {"a": 10.764}, "sites": [["Pr", "16c", 0, 0, 0], ["Zr", "16d", 0.5, 0.5, 0.5], ["O", "8a", 0.125, 0.125, 0.125], ["O", "48f", 0.4171, 0.125, 0.125]], "relaxed_in": "r²SCAN", "starting_structure": "a calculated one from the Materials Project"}, "ground_state": {"method": "r²SCAN", "program": "our DFT code", "energy_above_hull_meV_per_atom": 0, "magnetic_order_without_4f_moments": "none"}, "run_times": {"this_property": ["Our DFT code, r²SCAN single point with Bader charges (22 atoms, 5×5×5 k-mesh): 20 s on 4 vCPUs (AMD EPYC)."]}}